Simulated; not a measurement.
{"formula": "RbNaHg2Br6", "space_group": "R-3", "property": "relaxed structure and formation energy", "method": {"name": "r²SCAN+rVV10", "program": "dft"}, "notes": ["The values with spin–orbit coupling rest on a further run, with no atom moved. All the others leave it out.", "The hull is built from a list of measured and predicted phases of these elements, in the same method. Most of those were relaxed by a learned potential and then loosely by DFT, which in a few left the potential's cell as it was.", "The formation energy is relative to bcc Rb, bcc Na, solid Hg and solid Br₂.", "Our list of phases has no other structure of this formula, so none was compared.", "The gap of a halide in r²SCAN+rVV10 is typically 25 to 35% too narrow, by our tests.", "With spin–orbit coupling a gap in r²SCAN+rVV10 is usually too narrow, so it needn't be nearer the real one than the gap without."], "caution": "Some of these results are doubtful; see the notes after them.", "values": {"formation_energy_eV_per_atom": -1.054, "energy_above_hull_meV_per_atom": 47, "cohesive_energy_eV_per_atom": 2.29, "band_gap_eV": 2.56, "gap_is_direct": false, "least_direct_gap_eV": 2.58, "density_g_per_cm3": 4.6, "volume_Å3_per_atom": 35.69, "magnetic_order": "none", "formation_energy_with_spin_orbit_eV_per_atom": -1.047, "band_gap_with_spin_orbit_eV": 2.45, "least_direct_gap_with_spin_orbit_eV": 2.46, "dimensions_of_bonding": 3, "is_polar": false, "nearest_neighbours_Å": {"Hg–Br": 2.81, "Na–Br": 2.91, "Rb–Br": 3.42}, "neighbours": {"Rb": "6 Br at 3.42 Å", "Na": "6 Br at 2.91 Å [NaBr₆ octahedron]", "Hg": "6 Br (3 at 2.81 and 3 at 2.85 Å) [HgBr₆ octahedron]", "Br": "2 Hg at 2.81 and 2.85 Å, 1 Na at 2.91 Å and 1 Rb at 3.42 Å"}, "lowest_mixture_of_other_formulas": [{"formula": "RbHgBr3", "space_group": "Pnma", "share_of_atoms": 0.5, "formation_energy_eV_per_atom": -1.157, "structure_is_by_analogy": true}, {"formula": "HgBr2", "space_group": "Cmc2_1", "share_of_atoms": 0.3, "formation_energy_eV_per_atom": -0.542, "structure_is_from": "the Materials Project"}, {"formula": "NaBr", "space_group": "Fm-3m", "share_of_atoms": 0.2, "formation_energy_eV_per_atom": -1.8, "structure_is_from": "the Materials Project"}], "energy_above_that_mixture_meV_per_atom": 47}, "structure": {"cell": {"a": 7.08, "c": 24.668}, "sites": [["Rb", "3a", 0, 0, 0], ["Na", "3b", 0, 0, 0.5], ["Hg", "6c", 0, 0, 0.168], ["Br", "18f", -0.0003, 0.343, 0.4348]], "relaxed_in": "r²SCAN+rVV10", "before_relaxation": {"source": "a calculated one from the Alexandria database", "space_group": "R-3", "cell": {"a": 7.663, "c": 24.051}, "sites": [["Rb", "3a", 0, 0, 0], ["Na", "3b", 0, 0, 0.5], ["Hg", "6c", 0, 0, 0.2367], ["Br", "18f", 0.0084, 0.3184, 0.4253]]}}, "notes_on_the_results": {"notes": ["DFT reaches this structure both by itself and after a learned potential has taken the relaxation's first steps. No distortion of lower symmetry was looked for, except any that an order of spins or orbitals brings, so the crystal may be unstable against one.", "The crystal's relaxation moved far from the starting structure.", "Through its 6 Br, Na shares edges with 6 Hg. Through its 6 Br, Hg shares edges with 3 Na and 3 Hg. That count leaves out Rb.", "No moments survive from a start with parallel spins.", "The band gap is indirect, from the zone-boundary point k = (0, 0, 1.5) to Γ. The least direct gap lies at Γ. Here k is in the reciprocal axes of the conventional cell."], "on_the_method": {"known_error": "On compounds with a large volume per atom in our tests, it missed measured formation enthalpies by 0.06 eV per atom and volumes by 1.7% on average. Its competing phases and elements may have used any of our builds. Put on one zero, their energies agreed within 0.13 meV per atom in nine of ten, but about one magnetic run in fifty ended in another state."}}, "run_times": {"relaxation_and_ground_state": ["The learned potential PET-MAD, first guess at the structure, which DFT may not use (10 atoms): 12 s on 4 vCPUs (AMD EPYC).", "r²SCAN+rVV10 single point, 3 runs (10 atoms, 25 k-points): from 11 s to 15 s (spin-polarised) on 4 vCPUs (Intel Xeon), summing to 40 s.", "r²SCAN+rVV10 relaxation, 3 runs (10 atoms): from 8 s (25 k-points, 2 steps) to 34 s (25 k-points, 11 steps) on 4 vCPUs (Intel Xeon), summing to 71 s.", "r²SCAN+rVV10 relaxation (10 atoms, 128 k-points, 2 steps): 8 s on 16 vCPUs (Intel Xeon).", "r²SCAN+rVV10 single point with band energies (10 atoms, 25 k-points, bands at 50 k-points): 10 s on 16 vCPUs (Intel Xeon).", "r²SCAN+rVV10 single point with band energies (10 atoms, 25 k-points, bands at 6 k-points): 8 s on 4 vCPUs (Intel Xeon).", "r²SCAN+rVV10+SOC single point with band energies, 2 runs (10 atoms, 25 k-points): 8 s (bands at 9 k-points) and 8 s (with a search for the band edges over many further k-points) on 16 vCPUs (Intel Xeon).", "Together these used 18 vCPU-minutes."]}}